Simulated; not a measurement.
{"formula": "C6H17NO2P2", "space_group": "P-1", "property": "band gap under pressure", "method": {"name": "r²SCAN+rVV10, from cells of slightly less and more volume with the shape and atoms relaxed, at 0 K", "program": "dft", "known_error": "In our tests of r²SCAN on nine mostly stiff crystals without moments, the gap's dE/d ln V was on average 1.0 eV from the measured one and its dE/dP 7 meV per GPa, though a soft crystal's error per GPa can be many times that."}, "notes": ["Its molecules, chains or layers are only weakly bound to one another, so the modulus, and any slope per GPa, is rough.", "The remaining notes are on the crystal's structure and ground state.", "In a crystal of molecules, the gap in r²SCAN+rVV10 was typically 35 to 45% narrower than by G₀W₀ in our tests."], "structure": {"cell": {"a": 5.252, "b": 8.87, "c": 10.205, "alpha": 76.9, "beta": 89.85, "gamma": 87.19}, "sites": [["C", "2i", 0.1942, 0.4554, 0.1373], ["C", "2i", 0.2082, 0.2512, 0.3977], ["C", "2i", 0.2072, 0.5813, 0.3722], ["C", "2i", 0.2245, 0.1892, 0.8601], ["C", "2i", 0.2299, 0.0738, 0.6169], ["C", "2i", 0.2292, 0.8644, 0.8717], ["H", "2i", 0.0014, 0.2722, 0.4025], ["H", "2i", -0.0007, 0.5829, 0.3695], ["H", "2i", 0.013, 0.5403, 0.853], ["H", "2i", 0.0175, 0.1879, 0.8526], ["H", "2i", 0.0222, 0.0835, 0.6276], ["H", "2i", 0.0219, 0.881, 0.8627], ["H", "2i", 0.244, 0.1587, 0.3426], ["H", "2i", 0.2549, 0.3602, 0.0911], ["H", "2i", 0.2539, 0.5638, 0.0735], ["H", "2i", 0.2742, 0.9691, 0.5776], ["H", "2i", 0.2725, 0.5627, 0.4765], ["H", "2i", 0.2717, 0.6921, 0.3148], ["H", "2i", 0.2802, 0.1622, 0.9661], ["H", "2i", 0.2885, 0.3029, 0.8093], ["H", "2i", 0.2837, 0.8409, 0.9778], ["H", "2i", 0.2937, 0.7685, 0.8269], ["H", "2i", 0.4882, 0.7908, 0.4729], ["P", "2i", 0.3382, 0.428, 0.3011], ["P", "2i", 0.3653, 0.0407, 0.7855], ["O", "2i", 0.3483, 0.963, 0.2137], ["O", "2i", 0.3753, 0.5834, 0.7002], ["N", "2i", 0.3187, 0.2158, 0.5328]], "relaxed_in": "r²SCAN+rVV10", "starting_structure": "a calculated one from the Materials Project"}, "values": {"gap_slope_with_pressure_meV_per_GPa": 117, "gap_slope_with_log_volume_eV": -1.63, "least_direct_gap_slope_with_log_volume_eV": -1.58, "hydrostatic_bulk_modulus_GPa": 13.9}, "ground_state": {"method": "r²SCAN+rVV10", "program": "dft", "energy_above_hull_meV_per_atom": 69, "band_gap_eV": 5.06, "magnetic_order": "none"}, "notes_on_the_results": {"notes": ["With 2% less and more volume (steps of 0.02 in ln V), and the shape and atoms relaxed, the pressure changes by +0.30 and −0.25 GPa, which is a bulk modulus of 13.9 GPa. Each 1% of volume changes a by 0.25%, b by 0.45% and c by 0.34%, and the angles too.", "The r²SCAN+rVV10 gap changes by +33 meV when squeezed and by −33 meV when stretched, so dE/d ln V is −1.63 eV and dE/dP is 117.2 meV per GPa.", "The least direct gap changes by +32 meV when squeezed and by −31 meV when stretched, so its dE/d ln V is −1.58 eV and its dE/dP is 113.7 meV per GPa."]}, "run_times": {"this_property": ["r²SCAN+rVV10 relaxation in a fixed cell, 11 runs (56 atoms, 96 k-points): from 21 s (5 steps) to 1.7 min (7 steps) on 16 vCPUs, summing to 10 min.", "r²SCAN+rVV10 single point with band energies, 3 runs (56 atoms, 24 k-points): from 8 s to 17 s (both of those: bands at 41 k-points) on 16 vCPUs, summing to 41 s.", "Together these used 2.9 vCPU-hours."]}}